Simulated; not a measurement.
{"formula": "RbAgThSe3", "space_group": "Cmcm", "property": "effective masses", "method": {"name": "r²SCAN+rVV10 without spin–orbit coupling or phonons, as the bare bands' conductivity masses, averaged over each edge's carriers at 300 K", "program": "The DFT code and BoltzTraP2 26.3.1", "known_error": "We have no test on the bands of thorium, whose masses depend strongly on the functional."}, "notes": ["A carrier's mass is the harmonic mean over directions.", "The distance to the next band is the least at one k-point, among the states within 0.1 eV of the edge.", "In reality an actinide's 5f bands are much changed by spin–orbit coupling and by correlation, which are left out, so the figures for any edge that is made of them are only a rough guide.", "Coordinates of k are in the reciprocal axes of the conventional cell.", "The remaining notes are on the crystal's structure and ground state.", "r²SCAN+rVV10 puts Cu's and Ag's filled d levels too high, so such a compound's gap is typically 0.6 to 1.1 eV too narrow, and can close."], "structure": {"cell": {"a": 4.315, "b": 14.827, "c": 11.043}, "sites": [["Rb", "4c", 0, 0.2537, 0.25], ["Ag", "4c", 0, 0.5389, 0.25], ["Th", "4a", 0, 0, 0], ["Se", "4c", 0, 0.9324, 0.25], ["Se", "8f", 0, 0.3704, 0.5467]], "relaxed_in": "r²SCAN+rVV10", "starting_structure": "a calculated one from the Open Quantum Materials Database"}, "values": {"electron_mass_mₑ": 1.1, "electron_masses_by_direction_mₑ": {"along a": 0.67, "along b": 1.3, "along c": 2.8}, "electron_density_of_states_mass_mₑ": 1.2, "effective_density_of_conduction_states_at_300_K_per_cm3": 3.4e+19, "conduction_bottom_at": "zone-boundary point k = (0, 1, 0)", "distance_to_the_next_conduction_band_eV": 0.0, "hole_mass_mₑ": 0.99, "hole_masses_by_direction_mₑ": {"along a": 0.43, "along c": 1.6, "along b": 11}, "hole_density_of_states_mass_mₑ": 1.6, "effective_density_of_valence_states_at_300_K_per_cm3": 5e+19, "valence_top_at": "Γ", "distance_to_the_next_valence_band_eV": 0.08}, "ground_state": {"method": "r²SCAN+rVV10", "program": "dft", "energy_above_hull_meV_per_atom": 0, "magnetic_order": "none"}, "run_times": {"this_property": ["r²SCAN+rVV10 single point with band energies, 6 runs (12 atoms, 24 k-points): from 7 s (bands at 42 k-points) to 50 s (bands at 320 k-points) on 16 vCPUs (AMD EPYC), summing to 2.1 min.", "BoltzTraP2, band interpolation and Boltzmann transport (12 atoms, 7 bands, 494 irreducible k-points): 13 s on 4 vCPUs (AMD EPYC).", "Together these used 34 vCPU-minutes."]}}